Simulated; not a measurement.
{"formula": "Ca2YPt", "space_group": "Amm2", "property": "electric field gradients and quadrupole couplings", "method": {"name": "r²SCAN", "program": "dft", "known_error": "These runs use's own PAW data, which differ from the ground state's."}, "notes": ["The gradients are for atoms at rest. Vzz is the tensor's principal value of largest size. A coupling is the size of eQVzz/h, for the isotope's tabulated quadrupole moment Q (Stone, IAEA, INDC(NDS)-0833, 2021). A site's number counts its element's sites in the structure's order.", "Spin–orbit coupling is left out, which can move the gradients at and beside Pt. In our tests it moved some heavy elements' by next to nothing, and Bi's in Bi₂Se₃ by over half.", "We haven't compared a gradient at Pt with measurement, so the known error doesn't cover it."], "caution": "Some of these results are doubtful; see the notes after them.", "structure": {"cell": {"a": 3.82, "b": 4.112, "c": 16.438}, "sites": [["Ca", "2a", 0, 0, 0], ["Ca", "2b", 0.5, 0, 0.3275], ["Y", "2a", 0, 0, 0.6787], ["Pt", "2b", 0.5, 0, 0.145]], "relaxed_in": "r²SCAN", "starting_structure": "a calculated one from the Alexandria database"}, "values": {"sites": {"Ca1": {"Vzz_1e21_V_per_m2": 2.13, "asymmetry": 0.84, "isotope": "43Ca", "quadrupole_coupling_size_MHz": 2.1, "highest_NQR_line_MHz": 0.416}, "Ca2": {"Vzz_1e21_V_per_m2": -1.22, "asymmetry": 0.22, "isotope": "43Ca", "quadrupole_coupling_size_MHz": 1.2, "highest_NQR_line_MHz": 0.256}, "Y": {"Vzz_1e21_V_per_m2": 10.5, "asymmetry": 0.08}, "Pt": {"Vzz_1e21_V_per_m2": -14.7, "asymmetry": 0.02, "Vzz_axis": "along c (towards a neighbouring Ca)"}}}, "ground_state": {"method": "r²SCAN", "program": "dft", "energy_above_hull_meV_per_atom": 75, "magnetic_order": "none"}, "notes_on_the_results": {"notes": ["By Löwdin's projections in the DFT code, Pt's d orbitals hold 9.10 electrons, and dxy + dx²−y² − (dxz + dyz)/2 − dz² is −0.03, with z along the axis of Vzz. These counts move charge from anions to cations, so they compare only between sites with like neighbours, and to about 0.03 electron. A positive imbalance makes Vzz more positive, but uneven p orbitals, which aren't counted, often outweigh it.", "The gradient at Pt is what is left of large parts that cancel.", "At Ca1, Ca2 and Y, a coarser mesh of k-points may change the gradient by up to a quarter, or by 0.04 × 10²¹ V/m² where it is small.", "Where the asymmetry is near 1, Vzz's sign and axis say little."]}, "run_times": {"this_property": ["r²SCAN single point with electric field gradients (4 atoms, 7,776 k-points): 2.6 min on 4 vCPUs (Intel Xeon).", "r²SCAN single point with electric field gradients on a coarser k-mesh as a check (4 atoms, 3,072 k-points): 3.2 min on 4 vCPUs (Intel Xeon).", "r²SCAN single point (4 atoms, 1,536 k-points): 66 s on 4 vCPUs (Intel Xeon).", "Together these used 27 vCPU-minutes."]}}